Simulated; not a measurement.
{"formula": "Ti4Ta2WMo2", "space_group": "P-1", "property": "optical response and colour of a metal", "method": {"name": "r²SCAN", "program": "dft", "known_error": "In our tests on 21 metals, its reflectance near 633 nm missed the measured one by 4 percentage points in the median, but by 19 to 28 in copper, TiN and AuAl₂, and in an earlier test by 38 in VN."}, "notes": ["The spectrum is that of independent particles, without local fields or spin–orbit coupling. The free electrons' damping isn't calculated, but taken as 0.1 eV. The transitions between bands are smeared by 0.1 eV, and their lifetimes, which would smooth peaks and dips, are left out.", "A reflectance is a flat surface's at normal incidence, and the colour is that of its mirror reflection in daylight. They and ε are means over polarisations. The film is free-standing and has that mean ε, and the sunlight is AM1.5G. The sphere is far smaller than the wavelength, and a value for a range is a mean over photon energy. The dip is the lowest clear local minimum from 390 to 750 nm, and its place is only rough.", "The lowest plasmon is taken as the first energy at which ε₁ rises through zero with an ε₂ under 2, or under 5 if that zero is sharp. The strongest peak of energy loss can lie far higher. Over 8 eV ε₁ often grazes zero, so the plasmon can be many eV wide, and another zero could have counted. Its energy hasn't been tested against measurement."], "structure": {"cell": {"a": 5.313, "b": 5.312, "c": 5.321, "alpha": 93.69, "beta": 93.84, "gamma": 93.47}, "sites": [["Ti", "2i", 0.2397, 0.5649, 0.9066], ["Ti", "2i", 0.435, 0.094, 0.7629], ["Ta", "2i", 0.0987, 0.7634, 0.4339], ["W", "1a", 0, 0, 0], ["Mo", "2i", 0.3293, 0.3321, 0.3326]], "relaxed_in": "r²SCAN", "starting_structure": "a calculated one from the Alexandria database"}, "values": {"unscreened_plasma_energy_of_free_electrons_eV": 4.15, "least_unscreened_plasma_energy_over_polarisations_eV": 3.67, "polarisation_of_plasmon_and_onset": "in the direction in which the crystal conducts best", "lowest_plasmon_eV": 10.21, "interband_onset_eV": null, "reflectance_percent": {"450 nm": 50, "550 nm": 52, "633 nm": 59, "650 nm": 60}, "permittivity_at_633_nm": {"ε1": -4.9, "ε2": 20}, "dip_in_reflectance": {"wavelength_nm": 470, "reflectance_percent": 49}, "interband_ε2": {"0.5 eV": 96, "0.75 eV": 76, "1 eV": 57, "1.25 eV": 41, "1.5 eV": 29, "2 eV": 19, "3 eV": 20, "5 eV": 16}, "plasmonic_quality_−ε1/ε2_at_633_nm": 0.24, "colour_CIELAB": {"L*": 78, "a*": 4, "b*": 3, "C*": 5}, "sunlight_absorbed_by_an_opaque_piece_percent": 37, "daylight_through_a_10_nm_film_percent": 24, "width_of_hyperbolic_range_eV": 0.0, "absorption_of_a_small_sphere_in_water_um2_per_um3": {"400 to 700 nm": 13, "700 to 1350 nm": 3.9}, "mean_interband_ε2_from_800_to_2500_nm": 58}, "ground_state": {"method": "r²SCAN", "program": "dft", "energy_above_hull_meV_per_atom": 43, "magnetic_order": "none"}, "notes_on_the_results": {"notes": ["The free electrons' plasma energy is 4.15 eV (4.9 at 51° from b, 3.7 at 36° from c and 3.7 at 27° from a). The plasmon is given for light polarised in the direction in which the crystal conducts best. That polarisation's ε₁ first rises through zero at 2.37 eV, but with an ε₂ of 15 that is too damped to count as a plasmon. The lowest zero that is sharp, or has little loss, is the plasmon at 10.21 eV.", "For light polarised in the direction in which the crystal conducts best, the ε₂ of the transitions between bands is already over 1 at 0.3 eV, the lowest energy that is looked at, so no onset is given. A clear window, in which it stays under 1 just above the plasmon, is looked for only where the plasmon lies under 5 eV.", "The absorption of a small sphere of it in water has no strong, clear peak between 0.5 and 5 eV, but rises to 32 μm² per μm³ by 5 eV. The sphere's plasmon needs ε₁ near −3.5 and a small ε₂.", "From 3.21 eV to 4.00 eV, ε₁ is negative for one polarisation and positive for another, and that is the widest of several such stretches. But to count as hyperbolic it has to be larger in size than ε₂ in both, and no such range is 0.05 eV wide. Within that stretch it comes nearest at 3.48 eV, where ε is −0.43 + 16i at 54° from b and 2.2 + 20i at 40° from a."]}, "run_times": {"this_property": ["r²SCAN single point with independent-particle optics (9 atoms, 432 k-points, 150 bands, k·p interpolation between the k-points): 97 s on 16 vCPUs (AMD EPYC)."]}}